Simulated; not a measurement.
{"formula": "ScMnFeC2", "space_group": "I-4m2", "property": "plasma frequency and Fermi velocity", "method": {"name": "r²SCAN", "program": "The DFT code and BoltzTraP2 26.3.1", "known_error": "In our tests on 28 metals, its plasma frequencies missed the measured ones by 13% in the median and were mostly too high, most of all in the magnets Fe and FeSn, at 1.7 and 2.6 times the measured."}, "notes": ["BoltzTraP2 interpolated the bands from 338 irreducible k-points. The sums over the Fermi surface are at 300 K, without spin–orbit coupling. The plasma frequency is Drude's, unscreened. All electrons are taken to have one mean free path λ, which isn't calculated. Correlations that make electrons heavier are left out.", "These are the figures of the magnetic order that is given, and can change much with that order.", "The remaining notes are on the crystal's structure and ground state.", "r²SCAN puts the magnetic metals Cr, Fe and Co too low in energy beside many of their compounds, so one that has been made can seem unstable, most of all where that element is among its competing phases.", "r²SCAN can give a metal moments that are too large, or that the real one lacks, and can choose the wrong order."], "structure": {"cell": {"a": 3.325, "c": 9.222}, "sites": [["Sc", "2a", 0, 0, 0], ["Mn", "2c", 0, 0.5, 0.25], ["Fe", "2d", 0, 0.5, 0.75], ["C", "4e", 0, 0, 0.3682]], "relaxed_in": "r²SCAN", "starting_structure": "a guess, made by putting other elements into a known structure and scaling its cell"}, "values": {"plasma_frequency_eV": 4.17, "rms_fermi_velocity_1e5_m_per_s": 4.58, "resistivity_times_mean_free_path_1e-16_ohm_m2": 13.6, "lowest_plasma_frequency_eV": 3.87, "highest_plasma_frequency_eV": 4.72, "resistivity_times_mean_free_path_along_best_axis_1e-16_ohm_m2": 10.7, "resistivity_times_mean_free_path_along_worst_axis_1e-16_ohm_m2": 15.6, "spin_polarisation_of_current_percent": 25}, "ground_state": {"method": "r²SCAN", "program": "dft", "energy_above_hull_meV_per_atom": 249, "magnetic_order": "ferromagnetic"}, "notes_on_the_results": {"notes": ["The plasma frequency is 3.87 eV in the ab plane and 4.72 along c, with a root mean square of 4.17.", "The resistivity times λ is 15.6 × 10⁻¹⁶ Ω m² in the ab plane and 10.7 along c, with a harmonic mean of 13.6.", "The mean plasma frequency is 3.30 eV for the majority spin and 2.55 eV for the minority spin, which add in squares. In these sums the two spins have 0.17 and 0.16 states per eV and atom, with root-mean-square velocities of 5.05 and 4.03 × 10⁵ m/s. With one relaxation time, the current's spin polarisation is 25%, in favour of the majority spin."]}, "run_times": {"this_property": ["r²SCAN single point with band energies (5 atoms, 1,728 k-points, bands at 153 k-points, spin-polarised): 31 s on 4 vCPUs (AMD EPYC).", "r²SCAN single point with band energies, 2 runs (5 atoms, 1,728 k-points, spin-polarised): 14 s (bands at 338 k-points) and 16 s (bands at 320 k-points) on 16 vCPUs (AMD EPYC).", "BoltzTraP2, band interpolation and Boltzmann transport, 2 runs (5 atoms, 8 bands): 13 s (153 irreducible k-points) and 14 s (338 irreducible k-points) on 4 vCPUs (AMD EPYC).", "Together these used 12 vCPU-minutes."]}}